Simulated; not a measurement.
{"formula": "TiWCu", "space_group": "P4/nmm", "property": "surface energy and work function", "of": {"face": "(1 0 0)", "termination": "half a plane of TiWCu, with TiWCu at 1.57 Å beneath it as cut"}, "method": {"name": "r²SCAN on a slab", "program": "dft", "known_error": "In our r²SCAN tests, work functions were 0.2 eV too low on average and up to 0.7 (37 faces of 16 crystals), and five elements' mean surface energies within 21% of measurement; compounds' are untested."}, "notes": ["The surface stress is rough: in our test on one face of a metal, it went from 0.8 to 1.9 N/m with the mesh and the thickness.", "The cut leaves half of one plane on each side, and a face that ends in a whole plane can have very different values.", "The cut breaks 18.0 Ti–Cu (2.63 to 2.68 Å), 14.4 Ti–W (2.75 Å), 14.4 W–W (2.70 to 3.14 Å), 7.2 Cu–Cu (2.56 Å) and 7.2 Ti–Ti (3.14 Å) bonds per nm², for the two new faces together.", "The slab is bare and stoichiometric. A learned potential (PET-OMat) chose its cut and starting positions, from which r²SCAN relaxed it. A reconstruction may have been missed, and no other thickness was tried.", "The values leave out spin–orbit coupling."], "structure": {"origin_choice": 2, "cell": {"a": 3.145, "c": 8.843}, "sites": [["Ti", "2c", 0.25, 0.25, 0.231], ["W", "2c", 0.25, 0.25, 0.5866], ["Cu", "2c", 0.25, 0.25, 0.9282]], "relaxed_in": "r²SCAN", "starting_structure": "a calculated one from the Alexandria database", "slab": {"atoms": 60, "thickness_A": 15.7, "surface_cell": {"a": 3.14, "b": 17.69, "gamma": 90.0}}}, "values": {"surface_energy_J_per_m2": 3.06, "work_function_eV": 3.87, "tensile_surface_stress_averaged_over_directions_N_per_m": 2.5, "outer_atoms_move_out_from_slab_middle_A": {"Ti": -0.12, "W": -0.17, "Cu": -0.11}}, "ground_state": {"method": "r²SCAN", "program": "dft", "energy_above_hull_meV_per_atom": 0, "magnetic_order": "none"}, "notes_on_the_results": {"notes": ["Another cut of this face gives 2.95 J/m²."]}, "run_times": {"this_property": ["The learned potential PET-OMat, first guess at the structure, which DFT may not use (6 atoms): 12 s on 4 vCPUs (AMD EPYC).", "The learned potential PET-OMat, screening and relaxations of candidate slabs, 3 runs (at most 112 atoms): from 33 s (1 face) to 3.0 min (13 faces) on 16 vCPUs (AMD EPYC), summing to 4.1 min.", "r²SCAN relaxation in a fixed cell (12 atoms, 144 k-points, cell with vacuum, 4 steps): 41 s on 4 vCPUs (Intel Xeon 6975P-C).", "r²SCAN relaxation in a fixed cell, 3 runs (cell with vacuum): from 52 s (30 atoms, 60 k-points, 6 steps) to 2.6 min (60 atoms, 36 k-points, 7 steps) on 16 vCPUs, summing to 4.4 min.", "r²SCAN single point, 4 runs: from 15 s (6 atoms, 2,592 k-points) to 74 s (6 atoms, 2,376 k-points) on 4 vCPUs, summing to 2.7 min.", "r²SCAN single point, 4 runs: from 27 s (12 atoms, 1,512 k-points) to 2.4 min (60 atoms, 72 k-points, cell with vacuum) on 16 vCPUs (AMD EPYC), summing to 4.2 min.", "Together these used 3.6 vCPU-hours.", "These runs were for 4 cuts of its faces together."]}}